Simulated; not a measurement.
{"material": "amorphous SiO₂/largely crystalline HfO₂ with an oxide layer of 75% Pr and 25% Gd", "family": "dipole layers between amorphous silica and largely crystalline hafnia", "design": {"dopant": "Pr", "codopant": "Gd", "share": 25}, "added_cations_1e14_per_cm2": {"Gd": 1.81, "Pr": 5.44}, "method": "Learned potentials made this structure. NEP89 quenched the two films, and PET-MAD relaxed them, and then, with every mass set to 25 u, melted the middle of the stack at 5000 K, held it at 3200 K for 4.5 ps, cooled it to 1400 K in 9 ps and then to 100 K, and relaxed it. r²SCAN in VASP at 420 eV (PAW, Γ point, dipole correction) then relaxed it for up to 12 steps, towards 0.12 eV/Å. Atoms tagged 0 stayed where the potentials put them, and those tagged 2 moved as one body. A threshold shift is the vacuum step of a blank, which is the same stack with a layer of HfO₂, less this stack's. The learned potential is poor for open 4f shells, so it melted Y in place of Gd, and only the DFT relaxation tells the two apart. There Gd is trivalent, with its 4f electrons held in the core, so their levels are left out of the gap. The learned potential is poor for open 4f shells, so it melted La in place of Pr, and only the DFT relaxation tells the two apart. There Pr is trivalent, with its 4f electrons held in the core, so their levels are left out of the gap. Our DFT code has no PAW file of Eu, Gd or Yb with 4f in the core, so VASP calculated these cells. The undoped ones are our DFT code's.", "check_against_measurements": {"summary": "This method missed its check against measured shifts twice. At first, against the stack with no layer, only three of La, Al, Y, Mg and Sc had the right sign, where four were asked. The blank was brought in after that, and Ti, Ta, Sr and three lanthanides were tried, the last with Y standing in for them in the melt. Differences between layers were then 0.32 V off (root mean square), where 0.25 was allowed and predicting no change gives 0.44. Against the blank, ten of the 11 shifts were too negative, and two of the three measured as positive weren't reproduced. The most negative shift was about twice the largest reported for it, and for the four new elements with negative measured shifts, differences were no better than predicting none. So the check supports a large change's direction, and not its size. Most measured doses are unknown, and two values are inferred from abstracts. The other elements, and the gap, thickness and energy, are unchecked.", "properties": {"threshold shift": {"bar": "missed, with differences between layers 0.32 V off, where 0.25 was allowed and predicting no change gives 0.44, and two of three measured positive shifts not reproduced", "least_change_taken_as_resolved": "0.75 V"}}}, "limits": "There is no silicon channel, gate metal or fixed charge, and the layer was put at the interface by hand. The potentials have no explicit long-range electrostatics. PET-MAD's energies favour large dipoles more than r²SCAN's do, so it probably exaggerates differences between layers. The slab's free faces can set its gap. The melt's height is fixed by an assumed volume for each oxide, which the added thickness mostly repeats.", "caution": "Some of these results are doubtful; see the notes after them.", "zero_of_the_shifts": "The blank only adds HfO₂ to HfO₂, which should shift nothing, yet its vacuum step lies 0.26 ± 0.05 V from that of the stack with no layer, for an unknown cause. So the zero of these shifts is unsure by about that much, and those from the blank were mostly more negative than the measured ones.", "cells": 128, "threshold_shift_V": {"mean": -0.551, "standard_error": 0.065}, "added_thickness_angstrom": {"mean": 2.752, "standard_error": 0.02}, "slab_gap_r2SCAN_plus_HSE06_opening_eV": {"mean": 5.091, "standard_error": 0.071}, "energy_per_cation_from_crystalline_oxide_eV": {"mean": -0.418, "standard_error": 0.028}, "single_cells_shifts_V": [0.2, -1.21, 0.44, -1.65, -1.73, 1.66, -0.77, -1.24, -0.88, -1.04, -1.28, -0.72, -1.62, -1.31, -0.08, -0.96, -1.69, -1.54, 0.68, -0.3, -0.46, 0.21, -0.27, 0.39, 0.07, 0.15, -0.07, 0.13, 0.22, -1.31, -1.2, -0.32, -0.65, 0.09, -1.46, -0.3, -1.33, 0.07, 0.38, -0.07, -0.3, -0.33, 0.69, -1.07, -2.51, 0.35, -1.07, -0.39, 0.39, -0.26, -0.08, -1.25, -1.11, 0.11, -0.79, -0.31, -0.15, -1.1, -0.21, -0.17, -0.9, 0.42, -1.24, 0.44, -0.82, -0.09, 0.6, -1.13, -0.88, -0.66, -0.25, 0.32, -0.95, -1.0, -1.24, -1.84, -1.14, -0.68, -1.08, 0.43, -0.81, -0.7, -0.66, -1.02, -0.36, -2.25, -0.59, -0.54, -0.58, -0.34, -0.17, -1.8, -0.22, 0.37, 0.08, 1.66, -0.69, -0.75, -0.78, -0.89, -1.1, -0.83, -0.39, -1.19, -0.35, -0.06, -1.62, -1.04, -0.3, 0.03, 0.47, -0.31, -0.45, -0.43, 0.69, -1.04, -0.92, -0.66, -1.16, -1.43, -0.16, -1.35, 0.93, -1.02, 0.07, -0.65, -2.1, -1.07], "report": "Means over 128 cells, each ± its standard error. Learned potentials melted, quenched and relaxed them, and r²SCAN relaxed their middles further.\nThreshold shift from the blank: −0.55 ± 0.07 V. Single cells scatter by 0.74 V, with quartiles of −1.07, −0.62 and −0.07 V.\nThat is a dipole of −0.20 ± 0.02 D for each added cation, counted positive where the hafnia's side is positive.\nFrom the stack with no layer, the shift would be −0.29 ± 0.07 V. The check against measurements didn't settle which zero is better.\nFormal ionic charges on the same atoms, with no electronic screening, would give −0.71 ± 0.32 V from the blank.\nMeasured with Gd alone, in other stacks: about −0.35 V from a cap of unknown dose, though +0.11 V without the gate's silicon overlayer (Caraveo-Frescas et al., Applied Physics Letters, 2012).\nNo measured shift was compared for Pr.\nGd: effective coordination number 5.3, with Gd–O bonds of 2.29 Å. Of its oxygens, 44% also bind Si and 52% Hf. Its depths have a standard deviation of 2.0 Å.\nPr: effective coordination number 5.4, with Pr–O bonds of 2.41 Å. Of its oxygens, 45% also bind Si and 57% Hf. Its depths have a standard deviation of 2.0 Å.\nAgainst the stack with no layer, Si–O–Si bridges change by −2.4 ± 0.2 a cell, and oxygens on just one Si by +5.0 ± 0.4. Against the blank, whose HfO₂ itself opens about two bridges, they change by −0.4 ± 0.2 and +0.9 ± 0.4.\nThickness added to the stack with no layer: +2.75 ± 0.02 Å. The melt was held 2.90 Å taller, by an assumed 40.0 Å³ for each added cation with its oxygen, so this thickness mostly repeats an input.\nGap of the whole slab: 5.09 ± 0.07 eV, against 5.09 in the blank. It is r²SCAN's mean of 3.99 eV, plus the 1.10 eV that HSE06 adds in 4 of the cells.\nIn r²SCAN the highest filled state lies 93% on O, with 20% in the two unmelted outer layers. In r²SCAN the lowest empty state lies 55% on Hf, 23% on O, 12% on Pr, 6% on Si, with 55% in the two unmelted outer layers. A state's shares are of its weight inside VASP's PAW spheres, and another division would give other shares.\nEnergy to take in a cation from Gd₂O₃ (space group 206, relaxed in r²SCAN in VASP) and Pr₂O₃ (space group 206, relaxed in r²SCAN in VASP): −0.42 ± 0.03 eV. It includes what the fast quench leaves in the glass.\nThe learned potential is poor for open 4f shells, so it melted Y in place of Gd, and only the DFT relaxation tells the two apart. There Gd is trivalent, with its 4f electrons held in the core, so their levels are left out of the gap.\nThe learned potential is poor for open 4f shells, so it melted La in place of Pr, and only the DFT relaxation tells the two apart. The undoped ones are our DFT code's.\nr²SCAN's root mean square force on the melted atoms was 0.27 eV/Å before it relaxed them. The largest force left in a cell has a median of 0.17 eV/Å, and is at most 2.22.", "notes_on_the_results": {"known_limit": "Where our DFT code holds a lanthanide's 4f shell in the core, it uses pslibrary's PAW files with an added f projector. That projector was set by agreement with VASP, so a repeat in VASP isn't wholly independent. "}, "run_times": ["melt and quench of 2 cells with the learned potential PET-MAD, 64 runs (164 atoms): 1,934 to 5,823 s each on 4 vCPUs (AMD EPYC, Intel Xeon).", "r²SCAN relaxation in VASP, 128 runs (164 atoms): 898 to 4,539 s each on 16 vCPUs (AMD EPYC, Intel Xeon).", "HSE06 single point in VASP, 4 runs (164 atoms): 1,324 to 2,390 s each on 16 vCPUs (AMD EPYC, Intel Xeon)."]}